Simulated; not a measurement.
{"formula": "LiInGeO4", "space_group": "Pnma", "property": "band gap under pressure", "method": {"name": "r²SCAN, from cells of slightly less and more volume with the shape and atoms relaxed, at 0 K", "program": "dft", "known_error": "In our tests of r²SCAN on nine mostly stiff crystals without moments, the gap's dE/d ln V was on average 1.0 eV from the measured one and its dE/dP 7 meV per GPa, though a soft crystal's error per GPa can be many times that."}, "notes": ["The remaining notes are on the crystal's structure and ground state.", "The gap in r²SCAN is typically 20 to 30% too narrow, by our tests."], "structure": {"cell": {"a": 10.738, "b": 6.088, "c": 4.999}, "sites": [["Li", "4a", 0, 0, 0], ["In", "4c", 0.2282, 0.25, 0.4912], ["Ge", "4c", 0.4135, 0.25, 0.9395], ["O", "4c", 0.0599, 0.25, 0.712], ["O", "4c", 0.4064, 0.25, 0.2847], ["O", "8d", 0.166, 0.5317, 0.2721]], "relaxed_in": "r²SCAN", "starting_structure": "a calculated one from the Materials Project"}, "values": {"gap_slope_with_pressure_meV_per_GPa": 41.6, "gap_slope_with_log_volume_eV": -4.31, "least_direct_gap_slope_with_log_volume_eV": -4.31, "hydrostatic_bulk_modulus_GPa": 104}, "ground_state": {"method": "r²SCAN", "program": "dft", "energy_above_hull_meV_per_atom": 0, "band_gap_eV": 3.17, "magnetic_order": "none"}, "notes_on_the_results": {"notes": ["With 2% less and more volume (steps of 0.02 in ln V), and the shape and atoms relaxed, the pressure changes by +2.16 and −1.99 GPa, which is a bulk modulus of 104 GPa. Each 1% of volume changes a by 0.33%, b by 0.35% and c by 0.32%.", "The r²SCAN gap changes by +85 meV when squeezed and by −87 meV when stretched, so dE/d ln V is −4.31 eV and dE/dP is 41.6 meV per GPa.", "The gap stays direct, so the least direct gap has nearly the same slope."]}, "run_times": {"this_property": ["r²SCAN relaxation in a fixed cell, 6 runs (28 atoms, 120 k-points): from 15 s (2 steps) to 34 s (5 steps) on 16 vCPUs (AMD EPYC), summing to 2.3 min.", "r²SCAN single point with band energies, 3 runs (28 atoms, 36 k-points, bands at 39 k-points): 11 s each on 16 vCPUs (AMD EPYC), summing to 33 s.", "Together these used 46 vCPU-minutes."]}}